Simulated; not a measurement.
{"property": "core-level binding energies and their shifts (XPS)", "surface": "bare In₀.₅Ga₀.₅As(110)", "species": "O3 (ozone), adsorbed whole. 1 of its O is bonded to 1 As of the surface; 1 of its O is bonded to 1 Ga of the surface.", "structure_from": "r²SCAN+rVV10 in our DFT code relaxed it, after a search with a learned potential. It's the lowest structure found in which the adsorbate stays whole, but the search also met a lower product of a reaction. In that functional it lies at -2.41 eV from the clean slab and the free adsorbate.", "series": ["Core levels after adsorption of oxidants on bare In₀.₅Ga₀.₅As(110), changing the oxidant", "Core levels after adsorption of O3 on the bare (110) faces of zinc-blende semiconductors, changing the compound"], "slab": "The slab was cut from the bulk crystal, with 5 atomic layers and a bare, relaxed back. The lowest 2 are held. Here its cell has 30 As, 15 In, 15 Ga and 3 O in all, on 1.46 nm², which makes 0.69 of the added species per nm². The alloy is modelled as ordered, with alternate cube planes of In and Ga, so that the two alternate along the face's chains.", "definition": "A binding energy is the energy that takes one electron out of that atom's core shell, with the other electrons relaxed and the nuclei held, as in the main line of an X-ray photoelectron spectrum (XPS). It counts from the clean face's vacuum level, with the substrate's own lines held where they are on the clean face, as spectra are aligned in practice. A measured spectrum counts from the sample's Fermi level, and so lies several eV lower, so it's the distances between the lines here, the substrate's included, that compare with one. A shift is this line less the other, so that a positive one is a higher binding energy. Its initial-state part is the change in the depth of the shell's Kohn–Sham level without a hole, and its final-state part is the rest, which is negative where the hole is better screened. Satellites, multiplets and vibrations are left out.", "method": "Plane-wave PAW DFT in VASP 6.6.1, in r²SCAN, HSE06 and PBEsol, all on that one structure, with a cutoff of 450 eV, real-space projectors, Gaussian smearing of 0.05 eV, a shifted 2×2 mesh, and the Coulomb kernel cut off across the vacuum. The PAW files are As_GW, In_d, Ga_d and O. Each energy is the difference of two self-consistent total energies, with and without the hole (ΔSCF). The hole is spherical and has no spin, and the rest of the core is frozen. The runs have no spin. The electron leaves the slab. Our own classical correction turns the thin slab, with a hole in every cell, into a thick solid with one hole. It treats the hole as a charge in a layered dielectric (after Komsa and Pasquarello, Phys. Rev. Lett. 110, 095505, 2013), whose permittivity is the slab's own answer to a field in r²SCAN. With a hole the bands' fillings are held, with few or no empty bands, so VASP's warnings of too few bands and of their order are expected. The energy is minimised until a step gains under 3 meV, or for at most 16 steps (twice, if those still gain over 30), in PBEsol from the ground state's orbitals, and then in each other functional from the last one's. That aims at the state which grows out of the ground state, though where the hole pulls an empty level down, electrons can drift into it. HSE06 took one point of that mesh, plus r²SCAN's change from there to the whole mesh. Charges are Bader's, from critic2, and count the hole's own. They're only a rough guide to a shift, since a hole makes its atom's basin swell, and the border between two atoms of one element moves easily. So a species' gain of Bader electrons overstates what the hole draws from the slab, most of all where its atom is bonded to the surface. A bond here is a distance within about 0.4 Å of the sum of two covalent radii.", "scale": "The calculation gives only differences, so each functional is made to match one measured line of each element, which no shift depends on: O 1s at 539.9 eV in H2O gas (as given by Ozaki et al., 2016); As 3d5/2 at 41.7 eV from the Fermi level in arsenic (as given by the X-Ray Data Booklet), with HSE06 made to match r²SCAN on AsH3 gas instead; Ga 2p3/2 at 1116.4 eV from the Fermi level in gallium (as given by the X-Ray Data Booklet), with HSE06 made to match r²SCAN on GaMe3 gas instead; In 3d5/2 at 443.9 eV from the Fermi level in indium (as given by the X-Ray Data Booklet), with HSE06 made to match r²SCAN on InMe3 gas instead. ", "known_errors": "Our lab check was on bare and ended faces of Si, Ge, diamond and SiC, small organic molecules on Si and Ge, and bare III–V faces. r²SCAN missed 31 measured shifts between two lines of one element in one sample by 0.12 eV on average, or 25% of their mean size (HSE06 by 0.12 eV and PBEsol by 0.14 eV), and by 0.6 at most, and had the right sign in 24 of the 25 of 0.2 eV or more. It missed 6 distances between lines of unlike elements by 0.17 eV on average, or 0.06% (HSE06 by 0.16 eV and PBEsol by 0.24 eV), and by 0.3 at most. In a change of those from one species or surface to another it missed by 0.23 eV, or 25% of the changes' mean size. That met our own marks. It had no case like this one, with such a species on this sort of substrate, so these values' errors may be larger. The scale of As, Ga and In is set in a metallic crystal, and carries over to other materials less well. On such scales r²SCAN's binding energies of gases were off from measurements by -0.1 to +0.1 eV for Sn, -1.2 to -0.3 eV for Ti, -1.1 to -0.3 eV for Cr, +0.3 to +0.4 eV for Fe and +0.2 to +0.9 eV for Co (at most 0.3%), and no other element was tested. A distance between such a line and another element's has that error too, and shifts between like compounds should be surer. On the molecules by which we chose the PAW files, r²SCAN's shifts differed on average from those of all-electron PySCF, whose whole core relaxes, by 0.03 eV for O (2%; 8 molecules; 0.05 eV in the final-state part alone), 0.07 eV for As (3%; 3 molecules; 0.03 eV in the final-state part alone), 0.04 eV for Ga (2%; 4 molecules; 0.29 eV in the final-state part alone) and 0.04 eV for In (2%; 3 molecules; 0.08 eV in the final-state part alone). In tests on a few insulators and semiconductors, a line moved by 0.03 eV on average and 0.16 at most with the holes twice as far apart, at the same coverage (21 holes, in PBEsol); by 0.03 eV on average and 0.10 at most with a thicker slab (9 holes, in PBEsol); by 0.01 eV on average and 0.08 at most with a finer k-mesh (15 holes, in PBEsol); by 0.03 eV on average and 0.13 at most with a cutoff of 600 eV and exact projectors (9 holes, in r²SCAN). Between our thin slabs of one compound, the distance of the substrate's own lines from each other varies by up to about 0.4 eV (0.7 in SrTiO₃). No shift of a surface species from a free molecule was checked against measurements, and such a one also has the error of the face's vacuum level. The lines are for this coverage, and include the field of the species in the other cells. In three PBEsol tests outside metals, a quarter of the coverage moved a line by 0.14 to 0.37 eV, or 14 to 27% of the species' change to the vacuum level. A line also depends on its structure: bonds 0.02 Å shorter moved one molecule's Hf 4f by 0.22 eV.", "substrate": {"about": "Its own lines are of a hole on one atom near the clean slab's middle, which is only 4 Å under its outermost atoms, moved by their initial-state shifts to the mean of that element's atoms there.", "binding_energy_eV": {"In 3d5/2": {"r²SCAN": 449.01, "HSE06": 448.97, "PBEsol": 448.91}, "Ga 2p3/2": {"r²SCAN": 1121.79, "HSE06": 1121.81, "PBEsol": 1121.62}, "As 3d5/2": {"r²SCAN": 45.48, "HSE06": 45.52, "PBEsol": 45.56}}, "electronic_permittivity_in_the_slab's_middle_in_r²SCAN": 12.3, "change_of_the_vacuum_level_from_the_clean_face's_in_r²SCAN_eV": 0.33}, "lines": [{"line": "O 1s", "atom": "O1", "which_is": "O in O3, bonded to O, and to Ga of the surface", "atoms_like_it_with_itself": 1, "bond_lengths_ang": {"O": [1.43], "surface Ga": [1.91]}, "height_over_the_clean_face's_outermost_heavy_atom_ang": 0.8, "doubt": "Its energy was slow to settle, probably as electrons drifted into a level that the hole pulls down. So every functional's value may include some or all of that transfer, and a measured line may be split, or lie higher. ", "binding_energy_eV": {"r²SCAN": 535.67, "HSE06": 535.7, "PBEsol": 535.74}, "shifts": [{"from": "free O3's O bonded to O", "eV": {"r²SCAN": -6.08, "HSE06": -6.05, "PBEsol": -6.03}, "initial-state_part_in_r²SCAN_eV": -2.6, "final-state_part_in_r²SCAN_eV": -3.48}], "in_r²SCAN": {"bader_charge_without_and_with_the_hole_e": [-0.56, -0.33], "species'_gain_of_bader_electrons_with_the_hole": 0.51, "correction_for_the_hole's_images_already_included_eV": 2.03}}, {"line": "O 1s", "atom": "O2", "which_is": "O in O3, bonded to O, and to As of the surface", "atoms_like_it_with_itself": 1, "bond_lengths_ang": {"O": [1.44], "surface As": [1.85]}, "height_over_the_clean_face's_outermost_heavy_atom_ang": 0.9, "doubt": "Its energy was slow to settle, probably as electrons drifted into a level that the hole pulls down. So every functional's value may include some or all of that transfer, and a measured line may be split, or lie higher. ", "binding_energy_eV": {"r²SCAN": 536.64, "HSE06": 536.68, "PBEsol": 536.66}, "shifts": [{"from": "free O3's O bonded to O", "eV": {"r²SCAN": -5.11, "HSE06": -5.08, "PBEsol": -5.12}, "initial-state_part_in_r²SCAN_eV": -1.25, "final-state_part_in_r²SCAN_eV": -3.86}], "in_r²SCAN": {"bader_charge_without_and_with_the_hole_e": [-0.53, -0.35], "species'_gain_of_bader_electrons_with_the_hole": 0.59, "correction_for_the_hole's_images_already_included_eV": 2.0}}, {"line": "O 1s", "atom": "O3", "which_is": "O in O3, bonded to 2 O", "atoms_like_it_with_itself": 1, "bond_lengths_ang": {"O": [1.43, 1.44]}, "height_over_the_clean_face's_outermost_heavy_atom_ang": 0.5, "doubt": "Its energy was slow to settle, probably as electrons drifted into a level that the hole pulls down. So every functional's value may include some or all of that transfer, and a measured line may be split, or lie higher. ", "binding_energy_eV": {"r²SCAN": 538.08, "HSE06": 538.17, "PBEsol": 538.12}, "shifts": [{"from": "free O3's O bonded to 2 O", "eV": {"r²SCAN": -9.22, "HSE06": -9.35, "PBEsol": -9.13}, "initial-state_part_in_r²SCAN_eV": -5.1, "final-state_part_in_r²SCAN_eV": -4.12}], "in_r²SCAN": {"bader_charge_without_and_with_the_hole_e": [-0.12, -0.07], "species'_gain_of_bader_electrons_with_the_hole": 0.59, "correction_for_the_hole's_images_already_included_eV": 1.98}}, {"line": "As 3d5/2", "atom": "As4", "which_is": "surface As bonded to 2 Ga and In, and to O of the species", "atoms_like_it_with_itself": 1, "bond_lengths_ang": {"Ga": [2.49, 2.5], "In": [2.68], "species O": [1.85]}, "height_over_the_clean_face's_outermost_heavy_atom_ang": -0.6, "binding_energy_eV": {"r²SCAN": 46.67, "HSE06": 46.81, "PBEsol": 46.6}, "shifts": [{"from": "the substrate's own line", "eV": {"r²SCAN": 1.19, "HSE06": 1.28, "PBEsol": 1.03}, "initial-state_part_in_r²SCAN_eV": 1.04, "final-state_part_in_r²SCAN_eV": 0.15}], "in_r²SCAN": {"bader_charge_without_and_with_the_hole_e": [0.01, -0.09], "correction_for_the_hole's_images_already_included_eV": 1.92}}, {"line": "Ga 2p3/2", "atom": "Ga5", "which_is": "surface Ga bonded to 3 As, and to O of the species", "atoms_like_it_with_itself": 1, "bond_lengths_ang": {"As": [2.47, 2.48, 2.49], "species O": [1.91]}, "height_over_the_clean_face's_outermost_heavy_atom_ang": -0.5, "binding_energy_eV": {"r²SCAN": 1121.29, "HSE06": 1121.3, "PBEsol": 1121.16}, "shifts": [{"from": "the substrate's own line", "eV": {"r²SCAN": -0.51, "HSE06": -0.51, "PBEsol": -0.46}, "initial-state_part_in_r²SCAN_eV": -0.82, "final-state_part_in_r²SCAN_eV": 0.31}], "in_r²SCAN": {"bader_charge_without_and_with_the_hole_e": [0.97, 0.95], "correction_for_the_hole's_images_already_included_eV": 1.92}}], "agreement_of_the_functionals": {"shifts_whose_sign_they_agree_on": 5, "shifts_whose_sign_they_disagree_on": 0, "their_mean_span": "0.12 eV, or 3% of the shifts' mean size"}, "clean_face's_top_atoms'_binding_energies_in_r²SCAN_eV": ["As bonded to Ga and 2 In, 0.0 Å deep: 45.30", "Ga bonded to 3 As, 0.8 Å deep: 1121.99", "As bonded to 2 Ga and In, 0.2 Å deep: 45.30"], "structure": {"about": "In Å, with z along the outward normal. The atoms with lines are numbered, and the rest of the species and the slab's nearest atoms follow.", "cell_ang": [[10.16, 0.0, 0.0], [-0.061, 14.347, 0.0], [0.0, 0.0, 20.0]], "atoms": ["O1 0.00 0.00 0.00", "O2 0.07 -2.32 0.04", "O3 0.82 -1.14 -0.30", "As4 -0.55 -3.28 -1.42", "Ga5 0.47 1.31 -1.30", "As -0.46 0.13 -3.26", "As 2.91 1.70 -1.01", "Ga -3.02 -3.04 -1.66", "As -0.42 3.57 -0.75", "Ga 0.39 -2.13 -3.43", "In 0.69 -5.65 -1.54", "In 3.86 -0.63 -1.48"]}, "run_times": ["the ground state of a slab in VASP, in PBEsol and then r²SCAN, with its answer to a field (63 atoms): 1,063 s on 16 vCPUs (AMD EPYC).", "the ground state of a slab in VASP, in PBEsol and then r²SCAN and then HSE06 (63 atoms): 976 s on 16 vCPUs (AMD EPYC).", "a core hole of a slab in VASP, in PBEsol and then r²SCAN, 5 runs (63 atoms): 406 to 534 s each on 16 vCPUs (AMD EPYC, Intel Xeon).", "a core hole of a slab in VASP, in PBEsol and then r²SCAN and then HSE06, 5 runs (63 atoms): 933 to 1,560 s each on 16 vCPUs (AMD EPYC, Intel Xeon)."]}